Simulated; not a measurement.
{"step": "cyclo[C(CH3)(SiI)CHCHCHCH]* → (MeCp)* + SiI*", "abbreviations": {"MeCp": "methylcyclopentadienyl, C6H7"}, "face": "HfSi(210)", "about": "Part of a network of reactions for the thermal atomic layer deposition of HfSi on itself. The slab was cut from the crystal at rev-vdW-DF2's lattice (a = 6.878, b = 3.778, c = 5.234 Å), and is 6.0 Å thick, with its lowest 42% of atoms held and Si outermost. In rev-vdW-DF2 it had the lowest surface energy of 39 endings of 9 low-index faces that aren't polar, each in its smallest cell, at chemical potentials midway between those of the film's equilibria with its two neighbouring solids. In rev-vdW-DF2's tests of this slab with Cl, CO and an adatom, a finer k-mesh than the energies' moved an energy of adsorption by up to 0.004 eV (0.2%), a wider cell (where the site was the same) by 0.009 eV (0.5%), and more held layers by 0.07 eV (4.1%), where the percentages are of those energies' mean size.", "method": "Plane-wave PAW DFT in our DFT code. rev-vdW-DF2 made the structures and vibrations, from starts that learned potentials proposed, and r²SCAN+rVV10, optB88-vdW and RPBE are single points on those structures. optB88-vdW is close kin to rev-vdW-DF2, so their agreement shows little, and RPBE has no dispersion, so it binds large fragments too weakly. A star marks what is adsorbed. Each fragment is alone in its cell on a clean face, where a film that grows is crowded and rough. Energies are electronic, with no zero-point energy unless they say so. The slab is Hf24Si24, with its lowest 20 atoms held, in a cell of 1.07 nm² by 25 Å, with a dipole correction. Its k-mesh is 2×2 shifted for structures and 3×3 for energies, which are extrapolated from a Gaussian smearing of 0.2 eV. Each energy had a search for lower electronic states. rev-vdW-DF2's also tested for a magnet, and the other methods have spin only where it found one. Wavenumbers are with the slab held still, so by the reduced mass the stretch of a bond to one of its atoms is too low, by up to about half where that atom is much the lighter. Reactants and products are each at their lowest found, and apart, from runs that aren't among those timed here. Atoms count as bonded within 1.22 times the sum of their covalent radii plus 0.1 Å, and hollows of different stacking aren't told apart.", "search": "The learned potential PET-MAD began 18 scans and 40 guesses with the bonds half made, and refined the lowest, which it also tried at 24 other places. Another learned potential climbed from 32 copies of the lowest tops. DFT tried 1 of the lowest paths, and a lower one may exist. Moves between sites and conformers are taken to be faster than the step. One calculator jumped between all these structures, which is the likely cause of any warning on its trajectory's energy.", "known_errors": ["Against 15 barriers of small molecules on Ru, Rh, Ir and NiAl, derived from measurements (three are those of functionals that match molecular beams, one of them RPBE), the mean absolute error was 0.41 eV (46% of the mean size) in rev-vdW-DF2, 0.50 (55%) in r²SCAN+rVV10, 0.35 (39%) in optB88-vdW and 0.16 (18%) in RPBE. On average rev-vdW-DF2 put the 7 from the gas 0.56 eV (77%) too low, the 5 splittings on the surface 0.29 eV (31%) too low and the 3 recombinations 0.28 eV (22%) too high. In rev-vdW-DF2, 29 differences between them of over 0.2 eV (0.87 on average) were 58% off, and 86% had the right sign. So rev-vdW-DF2 missed our pass mark (0.2 eV and 25%, with differences under 50% off and 85% right in sign). RPBE met it. Trends between faces are barely tested. No measured case had a halogen, a precursor or a large ligand, or was on Mo or a silicide.", "A random 162 steps were searched again on PET-MAD alone, about three times as hard and from another seed. In rev-vdW-DF2 its top was over 0.1 eV lower (about 14% of a typical barrier) in 24, and that much higher in 11. Only 10 of the lower ones were converged saddles that lead to the products, and those were at most 0.5 eV lower.", "As a test of the program alone, VASP made r²SCAN+rVV10 single points on the same structures for 1099 steps of smaller fragments without spin. Its barriers differed from our DFT code's by a mean 0.004 eV (0.6% of their mean size), and by at most 0.03."], "outcome": "The top is a saddle that was converged on DFT's forces, with a negative curvature along its mode. DFT relaxations from its two sides gave the structures before and after it. Those could stop at 0.05 eV/Å, so either may be a shelf and no true minimum.", "top_above_the_reactants_eV": {"rev-vdW-DF2": 0.57, "r²SCAN+rVV10": 0.67, "optB88-vdW": 0.55, "RPBE": 0.55, "range": "0.12 eV, 21% of their mean size (0.12 eV without RPBE)"}, "reaction_energy_eV": {"rev-vdW-DF2": -0.44, "r²SCAN+rVV10": -0.33, "optB88-vdW": -0.43, "RPBE": -0.35, "range": "0.11 eV, 28% of their mean size (0.11 eV without RPBE)", "signs": "agree"}, "rates": {"about": "By transition-state theory, at kT/h over the highest in free energy of the top and the two sides, with no tunnelling, diffusion or count of equivalent paths. Where two fragments meet, a constant is per site, and is to be multiplied by both coverages. The adsorbate's atoms vibrate harmonically on a rigid slab, with imaginary modes and those under 50 cm⁻¹ raised to that, which understates the entropy of what is loosely bound.", "°C": [200, 300, 400], "forward": {"rev-vdW-DF2_zero_point_change_to_the_top_eV": -0.02, "rev-vdW-DF2_prefactor_over_the_top_at_300_°C_per_s": "8.5e+12", "log10_rate_constant_per_s": {"rev-vdW-DF2": [7.1, 8.2, 8.9], "r²SCAN+rVV10": [6.0, 7.2, 8.1], "optB88-vdW": [7.3, 8.3, 9.0], "RPBE": [7.3, 8.3, 9.0], "range": [1.3, 1.1, 0.9], "range_without_RPBE": [1.3, 1.1, 0.9]}}, "backward": {"rev-vdW-DF2_zero_point_change_to_the_top_eV": -0.04, "rev-vdW-DF2_prefactor_over_the_top_at_300_°C_per_s": "1.0e+13", "log10_rate_constant_per_s": {"rev-vdW-DF2": [2.8, 4.6, 5.9], "r²SCAN+rVV10": [2.8, 4.6, 5.9], "optB88-vdW": [3.0, 4.8, 6.1], "RPBE": [3.8, 5.4, 6.6], "range": [1.0, 0.8, 0.7], "range_without_RPBE": [0.2, 0.2, 0.2]}}}, "in_rev-vdW-DF2": {"apart": {"cyclo[C(CH3)(SiI)CHCHCHCH]*": "Si to 2 Hf and 1 Si; I to 1 Hf; C to 1 Hf (×2)", "(MeCp)*": "C to 1 Hf (×5)", "SiI*": "Si to 2 Hf and 1 Si; I to 1 Hf"}, "along_the_path": {"before": {"eV_against_the_top_on_the_structures_mesh": -0.56, "parting_C5–Si6_Å": 1.99, "bonded": "Si to 2 Hf and 1 Si; I to 1 Hf; C to 1 Hf (×2)"}, "top": {"eV_against_the_top_on_the_structures_mesh": 0.0, "parting_C5–Si6_Å": 2.89, "bonded": "Si to 2 Hf and 1 Si; I to 1 Hf; C to 1 Hf (×2)"}, "after": {"eV_against_the_top_on_the_structures_mesh": -0.61, "parting_C5–Si6_Å": 3.59, "bonded": "C to 1 Hf (×5); Si to 2 Hf and 1 Si; I to 1 Hf"}}, "at_the_top": {"bonds_to_the_slab_Å": {"Si6–Si(s)": [2.32], "Si6–Hf(s)": [2.59, 3.04], "I7–Hf(s)": [2.97], "C12–Hf(s)": [2.48], "C14–Hf(s)": [2.61]}, "own_bonds_Å": {"C1–C5": 1.5, "Si6–I7": 2.67, "C5–C8": 1.42, "C8–C10": 1.41, "C10–C12": 1.43, "C5–C14": 1.43, "C12–C14": 1.43}, "bader_charge_e": -0.83, "bader_charges_e": {"C1": 0.03, "C5": -0.06, "Si6": 0.07, "I7": -0.43, "C8": -0.07, "C10": -0.08, "C12": -0.24, "C14": -0.21}, "work_function_eV": {"clean": 4.4, "with_it": 4.24}, "d_band_centre_of_the_bonded_atoms_when_clean_eV": 1.4, "largest_move_of_a_slab_atom_Å": 0.42, "wavenumbers_cm-1": "52i 31 40 50 62 84 107 125 152 170 228 251 287 309 329 575 591 621 714 735 777 821 850 914 956 997 1016 1037 1046 1212 1230 1310 1349 1359 1392 1421 1437 1455 2924 2970 3011 3095 3105 3119 3123", "structure_Å": "C1 0.00 0.00 3.90; H2 0.84 0.61 4.26; H3 -0.63 0.63 3.26; H4 -0.61 -0.29 4.77; C5 0.46 -1.23 3.18; Si6 1.92 0.56 1.44; I7 4.14 1.45 2.64; C8 1.74 -1.85 3.25; H9 2.63 -1.41 3.70; C10 1.66 -3.10 2.62; H11 2.48 -3.82 2.50; C12 0.32 -3.31 2.19; H13 -0.11 -4.28 1.93; C14 -0.42 -2.12 2.49; H15 -1.50 -2.04 2.52; Hf(s) 0.92 1.16 -0.87; Hf(s) 4.26 1.37 -0.33; Si(s) 2.69 -0.98 -0.12; Hf(s) 0.29 -2.17 -0.02"}}, "run_times": ["a search for a fragment's poses with the learned potential PET-MAD (63 atoms): 740 s on 16 vCPUs (Intel Xeon).", "a search for a step's saddles with the learned potential PET-MAD (63 atoms): 867 s on 16 vCPUs (Intel Xeon).", "rev-vdW-DF2 search for a saddle and its ends in our DFT code, with the learned potential PET-MAD choosing the steps (63 atoms): 615 s on 16 vCPUs (Intel Xeon).", "rev-vdW-DF2 relaxation of a slab in our DFT code (48 atoms): 69 s on 16 vCPUs (Intel Xeon).", "rev-vdW-DF2 single point on a slab in our DFT code, with a search for lower electronic states, 3 runs (48 to 63 atoms): 46 to 370 s each on 16 vCPUs (AMD EPYC, Intel Xeon).", "r²SCAN+rVV10 single point on a slab in our DFT code, with a search for lower electronic states, 2 runs (48 to 63 atoms): 94 to 126 s each on 16 vCPUs (AMD EPYC).", "optB88-vdW single point on a slab in our DFT code, with a search for lower electronic states, 2 runs (48 to 63 atoms): 47 to 55 s each on 16 vCPUs (AMD EPYC, Intel Xeon).", "RPBE single point on a slab in our DFT code, with a search for lower electronic states, 2 runs (48 to 63 atoms): 33 to 40 s each on 16 vCPUs (AMD EPYC).", "searches for saddles and their ends with a learned potential, and not DFT (63 atoms): 35 s on one shared H100.", "rev-vdW-DF2 force constants of an adsorbate by finite differences in our DFT code, 3 runs (63 atoms): 398 to 737 s each on 16 vCPUs (AMD EPYC)."]}